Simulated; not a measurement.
{"material": "amorphous GeO₂ on 4H-SiC", "family": "amorphous insulators on GaN and silicon carbide", "design": {"channel": "4H-SiC", "host": "Ge", "guest": null, "share": 0.3, "nitrogen": 0}, "what": "one periodic stack of amorphous GeO₂ and 4H-SiC(0001), with two interfaces", "formula": "C120Ge35H24O82Si120", "method": "Quenched from the melt with the learned potential PET-MAD, and partly relaxed in r²SCAN with the channel's inner planes held. The barriers use this stack's line-up, HSE06 edges for the channel, and dielectric-dependent PBE0 edges for the vibrating glass. The channel is two mirrored halves, whose backs are capped with hydrogen and face each other across a gap.", "check_against_measurements": {"summary": "Barriers for holes were compared with 18 photoemission values from three groups, mostly of simple oxides on GaN. A change of insulator within one group's values was 0.63 eV off, against 1.03 eV for predicting no change, but among the metal oxides alone it was hardly better than predicting no change. Barriers for electrons failed the same check (1.6 eV off, no better than no change), and oxynitrides, the interface's own dipole and the other properties are unchecked.", "properties": {"barrier for holes": {"bar": "missed, with an error in a change of 0.63 eV, where 0.5 was allowed and predicting no change gives 1.03", "least_change_taken_as_resolved": "0.65 eV"}}, "failed": {"barrier for electrons": "an error in a change of 1.63 eV, against a bar of 0.50 and 1.60 for predicting no change"}}, "known_limit": "Against 12 measured cases on GaN and SiC, ten of this method's conduction edges were within about 0.8 eV, as often high as low. MgO's was about 3 eV too low, and that of an oxide of Al and Ti 1.5 eV too high. So a change in the barrier for electrons between insulators was no better than predicting none.", "caveats": ["By our own rule, a cell is partly crystallised if its cations' strongest Bragg peak is over half a perfect crystal's. Glassy ones have 0.15 to 0.4 of it, and some lie between.", "The hybrid's gaps of these glasses can miss those of real films by about 2 eV either way. Silica's is 9.9 eV against a measured 8.9 (Afanas'ev and Stesmans, 2000), and MgO's barriers on GaN are 2.3 eV for holes and 0.1 for electrons, against a measured 1.2 and 2.8 (Supardan and colleagues, 2019)."], "quench_ps": 13.8, "partly_crystallised": false, "strongest_bragg_peak_of_the_cations": 0.223, "barriers_ev": {"electrons": -0.461, "holes": 3.969}, "r2scan_gap_at_one_k_point_ev": 0.687, "largest_force_left_ev_angstrom": 0.082, "structure_from_learned_potential": {"lattice_angstrom": [[9.228, 5.328, 0.0], [-9.228, 5.328, 0.0], [0.0, 0.0, 47.473]], "sites_fractional": [["Si", 0.9929, 0.4977, 0.5778], ["Si", 0.1645, 0.8306, 0.5792], ["Si", 0.0123, 0.0082, 0.579], ["Si", 0.1702, 0.3353, 0.5771], ["Si", 0.3341, 0.6684, 0.5768], ["Si", 0.34, 0.1711, 0.5762], ["Si", 0.5006, 0.5019, 0.5766], ["Si", 0.6674, 0.8355, 0.5772], ["Si", 0.5001, 0.9988, 0.5778], ["Si", 0.6668, 0.3364, 0.5765], ["Si", 0.8317, 0.6675, 0.5766], ["Si", 0.8372, 0.1684, 0.5798], ["C", 0.1639, 0.6649, 0.565], ["C", 0.3325, 0.9985, 0.565], ["C", 0.1725, 0.1707, 0.5633], ["C", 0.3345, 0.5022, 0.5638], ["C", 0.5009, 0.8351, 0.563], ["C", 0.503, 0.3365, 0.5628], ["C", 0.6666, 0.669, 0.5638], ["C", 0.8391, 0.0028, 0.5658], ["C", 0.6686, 0.1681, 0.5656], ["C", 0.8314, 0.5009, 0.5629], ["C", 0.0015, 0.8358, 0.5652], ["C", 0.0008, 0.3342, 0.5649], ["Si", 0.1659, 0.6663, 0.5248], ["Si", 0.3327, 0.9991, 0.5248], ["Si", 0.1673, 0.1671, 0.5241], ["Si", 0.3334, 0.5004, 0.5242], ["Si", 0.5001, 0.8337, 0.5241], ["Si", 0.5006, 0.334, 0.5237], ["Si", 0.6665, 0.6671, 0.5242], ["Si", 0.8348, 0.0008, 0.5252], ["Si", 0.6673, 0.1667, 0.5249], ["Si", 0.8328, 0.5, 0.5239], ["Si", 0.0005, 0.8342, 0.5249], ["Si", 0.9998, 0.3333, 0.5248], ["C", 0.1667, 0.5, 0.5111], ["C", 0.3333, 0.8333, 0.5111], ["C", 0.1667, 1.0, 0.5111], ["C", 0.3333, 0.3333, 0.5111], ["C", 0.5, 0.6667, 0.5111], ["C", 0.5, 0.1667, 0.5111], ["C", 0.6667, 0.5, 0.5111], ["C", 0.8333, 0.8333, 0.5111], ["C", 0.6667, 1.0, 0.5111], ["C", 0.8333, 0.3333, 0.5111], ["C", 0.0, 0.6667, 0.5111], ["C", 0.0, 0.1667, 0.5111], ["Si", 0.1667, 0.5, 0.4712], ["Si", 0.3333, 0.8333, 0.4712], ["Si", 0.1667, 1.0, 0.4712], ["Si", 0.3333, 0.3333, 0.4712], ["Si", 0.5, 0.6667, 0.4712], ["Si", 0.5, 0.1667, 0.4712], ["Si", 0.6667, 0.5, 0.4712], ["Si", 0.8333, 0.8333, 0.4712], ["Si", 0.6667, 1.0, 0.4712], ["Si", 0.8333, 0.3333, 0.4712], ["Si", 0.0, 0.6667, 0.4712], ["Si", 0.0, 0.1667, 0.4712], ["C", 0.1667, 0.6667, 0.4579], ["C", 0.3333, 0.0, 0.4579], ["C", 0.1667, 0.1667, 0.4579], ["C", 0.3333, 0.5, 0.4579], ["C", 0.5, 0.8333, 0.4579], ["C", 0.5, 0.3333, 0.4579], ["C", 0.6667, 0.6667, 0.4579], ["C", 0.8333, 0.0, 0.4579], ["C", 0.6667, 0.1667, 0.4579], ["C", 0.8333, 0.5, 0.4579], ["C", 0.0, 0.8333, 0.4579], ["C", 0.0, 0.3333, 0.4579], ["Si", 0.1667, 0.6667, 0.4181], ["Si", 0.3333, 0.0, 0.4181], ["Si", 0.1667, 0.1667, 0.4181], ["Si", 0.3333, 0.5, 0.4181], ["Si", 0.5, 0.8333, 0.4181], ["Si", 0.5, 0.3333, 0.4181], ["Si", 0.6667, 0.6667, 0.4181], ["Si", 0.8333, 0.0, 0.4181], ["Si", 0.6667, 0.1667, 0.4181], ["Si", 0.8333, 0.5, 0.4181], ["Si", 0.0, 0.8333, 0.4181], ["Si", 0.0, 0.3333, 0.4181], ["C", 1.0, 0.5, 0.405], ["C", 0.1667, 0.8333, 0.405], ["C", 0.0, 0.0, 0.405], ["C", 0.1667, 0.3333, 0.405], ["C", 0.3333, 0.6667, 0.405], ["C", 0.3333, 0.1667, 0.405], ["C", 0.5, 0.5, 0.405], ["C", 0.6667, 0.8333, 0.405], ["C", 0.5, 1.0, 0.405], ["C", 0.6667, 0.3333, 0.405], ["C", 0.8333, 0.6667, 0.405], ["C", 0.8333, 0.1667, 0.405], ["Si", 1.0, 0.5, 0.3651], ["Si", 0.1667, 0.8333, 0.3651], ["Si", 0.0, 0.0, 0.3651], ["Si", 0.1667, 0.3333, 0.3651], ["Si", 0.3333, 0.6667, 0.3651], ["Si", 0.3333, 0.1667, 0.3651], ["Si", 0.5, 0.5, 0.3651], ["Si", 0.6667, 0.8333, 0.3651], ["Si", 0.5, 1.0, 0.3651], ["Si", 0.6667, 0.3333, 0.3651], ["Si", 0.8333, 0.6667, 0.3651], ["Si", 0.8333, 0.1667, 0.3651], ["C", 0.1667, 0.6667, 0.3518], ["C", 0.3333, 0.0, 0.3518], ["C", 0.1667, 0.1667, 0.3518], ["C", 0.3333, 0.5, 0.3518], ["C", 0.5, 0.8333, 0.3518], ["C", 0.5, 0.3333, 0.3518], ["C", 0.6667, 0.6667, 0.3518], ["C", 0.8333, 0.0, 0.3518], ["C", 0.6667, 0.1667, 0.3518], ["C", 0.8333, 0.5, 0.3518], ["C", 0.0, 0.8333, 0.3518], ["C", 0.0, 0.3333, 0.3518], ["H", 0.1667, 0.6667, 0.3293], ["H", 0.3333, 0.0, 0.3293], ["H", 0.1667, 0.1667, 0.3293], ["H", 0.3333, 0.5, 0.3293], ["H", 0.5, 0.8333, 0.3293], ["H", 0.5, 0.3333, 0.3293], ["H", 0.6667, 0.6667, 0.3293], ["H", 0.8333, 0.0, 0.3293], ["H", 0.6667, 0.1667, 0.3293], ["H", 0.8333, 0.5, 0.3293], ["H", 0.0, 0.8333, 0.3293], ["H", 0.0, 0.3333, 0.3293], ["Si", 0.9991, 0.5043, 0.0008], ["Si", 0.1671, 0.8363, 0.0021], ["Si", 0.9999, 0.9999, 0.9996], ["Si", 0.1674, 0.3437, 0.9977], ["Si", 0.3344, 0.6707, 0.0007], ["Si", 0.3351, 0.1718, 0.9998], ["Si", 0.4993, 0.4977, 0.9998], ["Si", 0.6673, 0.8368, 0.9999], ["Si", 0.5016, 0.0056, 0.0013], ["Si", 0.6633, 0.3365, 0.9994], ["Si", 0.8337, 0.6695, 0.0], ["Si", 0.8354, 0.1696, 0.0007], ["C", 0.1672, 0.6692, 0.0142], ["C", 0.3338, 0.004, 0.0136], ["C", 0.1653, 0.1718, 0.011], ["C", 0.3341, 0.5028, 0.0129], ["C", 0.5013, 0.8368, 0.0132], ["C", 0.4993, 0.3341, 0.0145], ["C", 0.6662, 0.6689, 0.0123], ["C", 0.8346, 0.0018, 0.0132], ["C", 0.6696, 0.1719, 0.0133], ["C", 0.8318, 0.5023, 0.0128], ["C", 0.9994, 0.8357, 0.0142], ["C", 0.0006, 0.3369, 0.013], ["Si", 0.1667, 0.6669, 0.0535], ["Si", 0.3337, 0.0011, 0.0533], ["Si", 0.1664, 0.1682, 0.0521], ["Si", 0.3332, 0.4999, 0.0527], ["Si", 0.5002, 0.8336, 0.0531], ["Si", 0.4999, 0.3333, 0.0533], ["Si", 0.6665, 0.6669, 0.0526], ["Si", 0.8337, 0.0001, 0.053], ["Si", 0.6674, 0.1681, 0.053], ["Si", 0.8327, 0.5002, 0.0528], ["Si", 0.9995, 0.8337, 0.0534], ["Si", 0.0004, 0.3339, 0.0529], ["C", 0.1667, 0.5, 0.0662], ["C", 0.3333, 0.8333, 0.0662], ["C", 0.1667, 1.0, 0.0662], ["C", 0.3333, 0.3333, 0.0662], ["C", 0.5, 0.6667, 0.0662], ["C", 0.5, 0.1667, 0.0662], ["C", 0.6667, 0.5, 0.0662], ["C", 0.8333, 0.8333, 0.0662], ["C", 0.6667, 1.0, 0.0662], ["C", 0.8333, 0.3333, 0.0662], ["C", 0.0, 0.6667, 0.0662], ["C", 0.0, 0.1667, 0.0662], ["Si", 0.1667, 0.5, 0.1061], ["Si", 0.3333, 0.8333, 0.1061], ["Si", 0.1667, 1.0, 0.1061], ["Si", 0.3333, 0.3333, 0.1061], ["Si", 0.5, 0.6667, 0.1061], ["Si", 0.5, 0.1667, 0.1061], ["Si", 0.6667, 0.5, 0.1061], ["Si", 0.8333, 0.8333, 0.1061], ["Si", 0.6667, 1.0, 0.1061], ["Si", 0.8333, 0.3333, 0.1061], ["Si", 0.0, 0.6667, 0.1061], ["Si", 0.0, 0.1667, 0.1061], ["C", 0.1667, 0.6667, 0.1194], ["C", 0.3333, 0.0, 0.1194], ["C", 0.1667, 0.1667, 0.1194], ["C", 0.3333, 0.5, 0.1194], ["C", 0.5, 0.8333, 0.1194], ["C", 0.5, 0.3333, 0.1194], ["C", 0.6667, 0.6667, 0.1194], ["C", 0.8333, 0.0, 0.1194], ["C", 0.6667, 0.1667, 0.1194], ["C", 0.8333, 0.5, 0.1194], ["C", 0.0, 0.8333, 0.1194], ["C", 0.0, 0.3333, 0.1194], ["Si", 0.1667, 0.6667, 0.1591], ["Si", 0.3333, 0.0, 0.1591], ["Si", 0.1667, 0.1667, 0.1591], ["Si", 0.3333, 0.5, 0.1591], ["Si", 0.5, 0.8333, 0.1591], ["Si", 0.5, 0.3333, 0.1591], ["Si", 0.6667, 0.6667, 0.1591], ["Si", 0.8333, 0.0, 0.1591], ["Si", 0.6667, 0.1667, 0.1591], ["Si", 0.8333, 0.5, 0.1591], ["Si", 0.0, 0.8333, 0.1591], ["Si", 0.0, 0.3333, 0.1591], ["C", 1.0, 0.5, 0.1723], ["C", 0.1667, 0.8333, 0.1723], ["C", 0.0, 0.0, 0.1723], ["C", 0.1667, 0.3333, 0.1723], ["C", 0.3333, 0.6667, 0.1723], ["C", 0.3333, 0.1667, 0.1723], ["C", 0.5, 0.5, 0.1723], ["C", 0.6667, 0.8333, 0.1723], ["C", 0.5, 1.0, 0.1723], ["C", 0.6667, 0.3333, 0.1723], ["C", 0.8333, 0.6667, 0.1723], ["C", 0.8333, 0.1667, 0.1723], ["Si", 1.0, 0.5, 0.2122], ["Si", 0.1667, 0.8333, 0.2122], ["Si", 0.0, 0.0, 0.2122], ["Si", 0.1667, 0.3333, 0.2122], ["Si", 0.3333, 0.6667, 0.2122], ["Si", 0.3333, 0.1667, 0.2122], ["Si", 0.5, 0.5, 0.2122], ["Si", 0.6667, 0.8333, 0.2122], ["Si", 0.5, 1.0, 0.2122], ["Si", 0.6667, 0.3333, 0.2122], ["Si", 0.8333, 0.6667, 0.2122], ["Si", 0.8333, 0.1667, 0.2122], ["C", 0.1667, 0.6667, 0.2254], ["C", 0.3333, 0.0, 0.2254], ["C", 0.1667, 0.1667, 0.2254], ["C", 0.3333, 0.5, 0.2254], ["C", 0.5, 0.8333, 0.2254], ["C", 0.5, 0.3333, 0.2254], ["C", 0.6667, 0.6667, 0.2254], ["C", 0.8333, 0.0, 0.2254], ["C", 0.6667, 0.1667, 0.2254], ["C", 0.8333, 0.5, 0.2254], ["C", 0.0, 0.8333, 0.2254], ["C", 0.0, 0.3333, 0.2254], ["H", 0.1667, 0.6667, 0.248], ["H", 0.3333, 0.0, 0.248], ["H", 0.1667, 0.1667, 0.248], ["H", 0.3333, 0.5, 0.248], ["H", 0.5, 0.8333, 0.248], ["H", 0.5, 0.3333, 0.248], ["H", 0.6667, 0.6667, 0.248], ["H", 0.8333, 0.0, 0.248], ["H", 0.6667, 0.1667, 0.248], ["H", 0.8333, 0.5, 0.248], ["H", 0.0, 0.8333, 0.248], ["H", 0.0, 0.3333, 0.248], ["Ge", 0.7945, 0.4066, 0.7525], ["Ge", 0.8821, 0.0453, 0.7237], ["O", 0.6741, 0.85, 0.9649], ["Ge", 0.8199, 0.5112, 0.6297], ["O", 0.3277, 0.2822, 0.6547], ["O", 0.1209, 0.1634, 0.8008], ["O", 0.9387, 0.6122, 0.657], ["O", 0.339, 0.8699, 0.9255], ["O", 0.6453, 0.4615, 0.6552], ["O", 0.1475, 0.9671, 0.7667], ["O", 0.493, 0.8035, 0.6615], ["O", 0.6264, 0.5712, 0.7943], ["O", 0.8565, 0.5913, 0.8241], ["O", 0.8905, 0.0585, 0.761], ["O", 0.3365, 0.859, 0.7656], ["O", 0.7239, 0.0432, 0.6682], ["Ge", 0.7233, 0.0093, 0.8894], ["O", 0.6522, 0.8339, 0.6113], ["O", 0.8225, 0.6624, 0.7029], ["O", 0.56, 0.6511, 0.6896], ["Ge", 0.1631, 0.1938, 0.634], ["O", 0.4137, 0.7999, 0.7146], ["O", 0.3325, 0.4655, 0.801], ["O", 0.6431, 0.0354, 0.9212], ["Ge", 0.0059, 0.8272, 0.951], ["O", 0.6674, 0.2851, 0.8321], ["O", 0.1584, 0.8398, 0.9678], ["O", 0.6902, 0.4735, 0.8805], ["O", 0.9891, 0.971, 0.7142], ["O", 0.1241, 0.9314, 0.8294], ["Ge", 0.795, 0.229, 0.8352], ["O", 0.6152, 0.0342, 0.759], ["Ge", 0.2968, 0.2941, 0.7891], ["O", 0.1364, 0.5271, 0.7067], ["O", 0.8055, 0.8481, 0.6646], ["Ge", 0.654, 0.8493, 0.6801], ["O", 0.6486, 0.3387, 0.9652], ["O", 0.0854, 0.8995, 0.6668], ["O", 0.9897, 0.9777, 0.9642], ["O", 0.9675, 0.3893, 0.8335], ["O", 0.8353, 0.4087, 0.7174], ["Ge", 0.4973, 0.8294, 0.6264], ["O", 0.4161, 0.2474, 0.8624], ["O", 0.3808, 0.0962, 0.7278], ["O", 0.8471, 0.9963, 0.913], ["O", 0.1655, 0.3734, 0.963], ["Ge", 0.4842, 0.856, 0.7487], ["O", 0.8442, 0.1629, 0.9657], ["Ge", 0.4917, 0.3271, 0.9465], ["O", 0.1514, 0.8007, 0.7193], ["Ge", 0.2551, 0.9336, 0.7442], ["O", 0.5368, 0.387, 0.7069], ["O", 0.824, 0.6565, 0.6107], ["O", 0.9585, 0.4873, 0.6115], ["O", 0.7736, 0.7557, 0.8585], ["Ge", 0.1811, 0.7644, 0.9067], ["O", 0.5854, 0.8469, 0.8768], ["O", 0.8414, 0.1709, 0.6139], ["Ge", 0.873, 0.1705, 0.6504], ["Ge", 0.4949, 0.6265, 0.7938], ["Ge", 0.6449, 0.5512, 0.6895], ["O", 0.0088, 0.5134, 0.9664], ["O", 0.8485, 0.6818, 0.9653], ["Ge", 0.7836, 0.1227, 0.7753], ["O", 0.3616, 0.1891, 0.6105], ["O", 0.1772, 0.3323, 0.6112], ["O", 0.2516, 0.8403, 0.8741], ["O", 0.0375, 0.7991, 0.9161], ["O", 0.1504, 0.5873, 0.9155], ["O", 0.6109, 0.3299, 0.7594], ["O", 0.855, 0.3119, 0.7739], ["O", 0.3444, 0.68, 0.6111], ["O", 0.7771, 0.0948, 0.8123], ["Ge", 0.5895, 0.7165, 0.8551], ["O", 0.3441, 0.18, 0.9655], ["Ge", 0.1037, 0.7689, 0.6479], ["O", 0.4726, 0.5392, 0.8653], ["O", 0.1782, 0.6978, 0.8226], ["Ge", 0.4642, 0.2804, 0.7363], ["Ge", 0.5006, 0.4068, 0.8822], ["O", 0.4983, 0.4794, 0.9662], ["Ge", 0.8125, 0.6567, 0.7908], ["O", 0.7925, 0.1637, 0.8695], ["Ge", 0.1663, 0.5329, 0.9499], ["Ge", 0.0113, 0.5674, 0.8353], ["Ge", 0.0709, 0.9794, 0.7974], ["Ge", 0.2349, 0.7151, 0.7011], ["O", 0.1619, 0.8244, 0.6135], ["O", 0.0333, 0.1699, 0.6591], ["O", 0.8823, 0.5867, 0.7668], ["Ge", 0.4817, 0.3525, 0.632], ["O", 0.3359, 0.3136, 0.7532], ["O", 0.51, 0.7189, 0.7633], ["O", 0.3244, 0.6699, 0.9662], ["O", 0.5161, 0.0161, 0.9676], ["O", 0.423, 0.0101, 0.8322], ["O", 0.0516, 0.0323, 0.6128], ["Ge", 0.9284, 0.8383, 0.6873], ["Ge", 0.9635, 0.3793, 0.6995], ["O", 0.8863, 0.8418, 0.7958], ["O", 0.4958, 0.195, 0.9206], ["Ge", 0.2454, 0.8734, 0.8386], ["O", 0.4499, 0.404, 0.9165], ["O", 0.979, 0.6223, 0.8692], ["Ge", 0.477, 0.1959, 0.8325], ["O", 0.499, 0.4953, 0.6109], ["O", 0.4988, 0.9845, 0.6123], ["O", 0.957, 0.2281, 0.7153], ["O", 0.4102, 0.2336, 0.8028], ["O", 0.2366, 0.7491, 0.6651], ["Ge", 0.7683, 0.0076, 0.9453], ["O", 0.6999, 0.9141, 0.7164], ["Ge", 0.8154, 0.6188, 0.8613], ["O", 0.9065, 0.3407, 0.6643], ["O", 0.6612, 0.3512, 0.6122], ["O", 0.538, 0.747, 0.8224], ["Ge", 0.4793, 0.038, 0.9331]]}, "structure_after_r2scan": {"lattice_angstrom": [[9.228, 5.328, 0.0], [-9.228, 5.328, 0.0], [0.0, 0.0, 47.473]], "sites_fractional": [["Si", 0.9999, 0.4982, 0.5757], ["Si", 0.1635, 0.8289, 0.5791], ["Si", 0.0069, 0.0043, 0.5779], ["Si", 0.1658, 0.3327, 0.5766], ["Si", 0.3372, 0.6709, 0.5774], ["Si", 0.3401, 0.1693, 0.5771], ["Si", 0.4972, 0.4981, 0.5772], ["Si", 0.666, 0.8332, 0.5768], ["Si", 0.4992, 0.9962, 0.5777], ["Si", 0.6684, 0.3337, 0.5762], ["Si", 0.8315, 0.6652, 0.5763], ["Si", 0.8329, 0.166, 0.5771], ["C", 0.1673, 0.6666, 0.5645], ["C", 0.3314, 0.9972, 0.5655], ["C", 0.1718, 0.1686, 0.5639], ["C", 0.3323, 0.5006, 0.5643], ["C", 0.5018, 0.8345, 0.5627], ["C", 0.5029, 0.3348, 0.5635], ["C", 0.6651, 0.6655, 0.5643], ["C", 0.8366, 0.0004, 0.5648], ["C", 0.6654, 0.1653, 0.5644], ["C", 0.8337, 0.4997, 0.5627], ["C", 0.0002, 0.8338, 0.565], ["C", 0.9993, 0.3316, 0.5635], ["Si", 0.167, 0.6671, 0.5246], ["Si", 0.3325, 0.9989, 0.5249], ["Si", 0.1677, 0.1669, 0.5243], ["Si", 0.3331, 0.5003, 0.5245], ["Si", 0.5003, 0.8336, 0.524], ["Si", 0.5005, 0.3337, 0.5241], ["Si", 0.6659, 0.6662, 0.5244], ["Si", 0.834, 0.0001, 0.5247], ["Si", 0.6662, 0.1661, 0.5244], ["Si", 0.8331, 0.4997, 0.5237], ["Si", 0.0003, 0.8336, 0.5247], ["Si", 0.9998, 0.3329, 0.5241], ["C", 0.1667, 0.5, 0.5111], ["C", 0.3333, 0.8333, 0.5111], ["C", 0.1667, 1.0, 0.5111], ["C", 0.3333, 0.3333, 0.5111], ["C", 0.5, 0.6667, 0.5111], ["C", 0.5, 0.1667, 0.5111], ["C", 0.6667, 0.5, 0.5111], ["C", 0.8333, 0.8333, 0.5111], ["C", 0.6667, 1.0, 0.5111], ["C", 0.8333, 0.3333, 0.5111], ["C", 0.0, 0.6667, 0.5111], ["C", 0.0, 0.1667, 0.5111], ["Si", 0.1667, 0.5, 0.4712], ["Si", 0.3333, 0.8333, 0.4712], ["Si", 0.1667, 1.0, 0.4712], ["Si", 0.3333, 0.3333, 0.4712], ["Si", 0.5, 0.6667, 0.4712], ["Si", 0.5, 0.1667, 0.4712], ["Si", 0.6667, 0.5, 0.4712], ["Si", 0.8333, 0.8333, 0.4712], ["Si", 0.6667, 1.0, 0.4712], ["Si", 0.8333, 0.3333, 0.4712], ["Si", 0.0, 0.6667, 0.4712], ["Si", 0.0, 0.1667, 0.4712], ["C", 0.1667, 0.6667, 0.4579], ["C", 0.3333, 0.0, 0.4579], ["C", 0.1667, 0.1667, 0.4579], ["C", 0.3333, 0.5, 0.4579], ["C", 0.5, 0.8333, 0.4579], ["C", 0.5, 0.3333, 0.4579], ["C", 0.6667, 0.6667, 0.4579], ["C", 0.8333, 0.0, 0.4579], ["C", 0.6667, 0.1667, 0.4579], ["C", 0.8333, 0.5, 0.4579], ["C", 0.0, 0.8333, 0.4579], ["C", 0.0, 0.3333, 0.4579], ["Si", 0.1667, 0.6667, 0.4181], ["Si", 0.3333, 0.0, 0.4181], ["Si", 0.1667, 0.1667, 0.4181], ["Si", 0.3333, 0.5, 0.4181], ["Si", 0.5, 0.8333, 0.4181], ["Si", 0.5, 0.3333, 0.4181], ["Si", 0.6667, 0.6667, 0.4181], ["Si", 0.8333, 0.0, 0.4181], ["Si", 0.6667, 0.1667, 0.4181], ["Si", 0.8333, 0.5, 0.4181], ["Si", 0.0, 0.8333, 0.4181], ["Si", 0.0, 0.3333, 0.4181], ["C", 1.0, 0.5, 0.405], ["C", 0.1667, 0.8333, 0.405], ["C", 0.0, 0.0, 0.405], ["C", 0.1667, 0.3333, 0.405], ["C", 0.3333, 0.6667, 0.405], ["C", 0.3333, 0.1667, 0.405], ["C", 0.5, 0.5, 0.405], ["C", 0.6667, 0.8333, 0.405], ["C", 0.5, 1.0, 0.405], ["C", 0.6667, 0.3333, 0.405], ["C", 0.8333, 0.6667, 0.405], ["C", 0.8333, 0.1667, 0.405], ["Si", 1.0, 0.5, 0.3651], ["Si", 0.1667, 0.8333, 0.3651], ["Si", 0.0, 0.0, 0.3651], ["Si", 0.1667, 0.3333, 0.3651], ["Si", 0.3333, 0.6667, 0.3651], ["Si", 0.3333, 0.1667, 0.3651], ["Si", 0.5, 0.5, 0.3651], ["Si", 0.6667, 0.8333, 0.3651], ["Si", 0.5, 1.0, 0.3651], ["Si", 0.6667, 0.3333, 0.3651], ["Si", 0.8333, 0.6667, 0.3651], ["Si", 0.8333, 0.1667, 0.3651], ["C", 0.1667, 0.6667, 0.3518], ["C", 0.3333, 0.0, 0.3518], ["C", 0.1667, 0.1667, 0.3518], ["C", 0.3333, 0.5, 0.3518], ["C", 0.5, 0.8333, 0.3518], ["C", 0.5, 0.3333, 0.3518], ["C", 0.6667, 0.6667, 0.3518], ["C", 0.8333, 0.0, 0.3518], ["C", 0.6667, 0.1667, 0.3518], ["C", 0.8333, 0.5, 0.3518], ["C", 0.0, 0.8333, 0.3518], ["C", 0.0, 0.3333, 0.3518], ["H", 0.1667, 0.6667, 0.3293], ["H", 0.3333, 0.0, 0.3293], ["H", 0.1667, 0.1667, 0.3293], ["H", 0.3333, 0.5, 0.3293], ["H", 0.5, 0.8333, 0.3293], ["H", 0.5, 0.3333, 0.3293], ["H", 0.6667, 0.6667, 0.3293], ["H", 0.8333, 0.0, 0.3293], ["H", 0.6667, 0.1667, 0.3293], ["H", 0.8333, 0.5, 0.3293], ["H", 0.0, 0.8333, 0.3293], ["H", 0.0, 0.3333, 0.3293], ["Si", 0.9976, 0.5008, 0.001], ["Si", 0.1673, 0.8338, 0.0019], ["Si", 0.9976, 0.9966, 0.9998], ["Si", 0.1664, 0.3392, 0.9982], ["Si", 0.3335, 0.6679, 0.001], ["Si", 0.3333, 0.1671, 0.0003], ["Si", 0.4983, 0.4946, 0.9996], ["Si", 0.6649, 0.8317, 0.0006], ["Si", 0.499, 0.0007, 0.0013], ["Si", 0.6624, 0.3333, 0.9997], ["Si", 0.8321, 0.6656, 0.0001], ["Si", 0.8343, 0.1652, 0.0002], ["C", 0.1661, 0.6669, 0.0141], ["C", 0.3328, 0.0006, 0.0139], ["C", 0.1637, 0.1678, 0.011], ["C", 0.3337, 0.5002, 0.0129], ["C", 0.4999, 0.8336, 0.0134], ["C", 0.4979, 0.3311, 0.0145], ["C", 0.6649, 0.6649, 0.0125], ["C", 0.833, 0.9984, 0.0132], ["C", 0.6682, 0.1678, 0.0126], ["C", 0.8307, 0.4993, 0.0129], ["C", 0.9989, 0.8329, 0.0138], ["C", 0.9987, 0.3332, 0.0129], ["Si", 0.1666, 0.6667, 0.0535], ["Si", 0.3335, 0.0004, 0.0534], ["Si", 0.1659, 0.1673, 0.0524], ["Si", 0.3333, 0.4995, 0.0528], ["Si", 0.4998, 0.8329, 0.0532], ["Si", 0.4996, 0.3328, 0.0534], ["Si", 0.6661, 0.666, 0.0528], ["Si", 0.8335, 0.9996, 0.0531], ["Si", 0.6672, 0.1673, 0.0528], ["Si", 0.8326, 0.4997, 0.053], ["Si", 0.9995, 0.8333, 0.0534], ["Si", 0.9998, 0.3331, 0.0529], ["C", 0.1667, 0.5, 0.0662], ["C", 0.3333, 0.8333, 0.0662], ["C", 0.1667, 1.0, 0.0662], ["C", 0.3333, 0.3333, 0.0662], ["C", 0.5, 0.6667, 0.0662], ["C", 0.5, 0.1667, 0.0662], ["C", 0.6667, 0.5, 0.0662], ["C", 0.8333, 0.8333, 0.0662], ["C", 0.6667, 1.0, 0.0662], ["C", 0.8333, 0.3333, 0.0662], ["C", 0.0, 0.6667, 0.0662], ["C", 0.0, 0.1667, 0.0662], ["Si", 0.1667, 0.5, 0.1061], ["Si", 0.3333, 0.8333, 0.1061], ["Si", 0.1667, 1.0, 0.1061], ["Si", 0.3333, 0.3333, 0.1061], ["Si", 0.5, 0.6667, 0.1061], ["Si", 0.5, 0.1667, 0.1061], ["Si", 0.6667, 0.5, 0.1061], ["Si", 0.8333, 0.8333, 0.1061], ["Si", 0.6667, 1.0, 0.1061], ["Si", 0.8333, 0.3333, 0.1061], ["Si", 0.0, 0.6667, 0.1061], ["Si", 0.0, 0.1667, 0.1061], ["C", 0.1667, 0.6667, 0.1194], ["C", 0.3333, 0.0, 0.1194], ["C", 0.1667, 0.1667, 0.1194], ["C", 0.3333, 0.5, 0.1194], ["C", 0.5, 0.8333, 0.1194], ["C", 0.5, 0.3333, 0.1194], ["C", 0.6667, 0.6667, 0.1194], ["C", 0.8333, 0.0, 0.1194], ["C", 0.6667, 0.1667, 0.1194], ["C", 0.8333, 0.5, 0.1194], ["C", 0.0, 0.8333, 0.1194], ["C", 0.0, 0.3333, 0.1194], ["Si", 0.1667, 0.6667, 0.1591], ["Si", 0.3333, 0.0, 0.1591], ["Si", 0.1667, 0.1667, 0.1591], ["Si", 0.3333, 0.5, 0.1591], ["Si", 0.5, 0.8333, 0.1591], ["Si", 0.5, 0.3333, 0.1591], ["Si", 0.6667, 0.6667, 0.1591], ["Si", 0.8333, 0.0, 0.1591], ["Si", 0.6667, 0.1667, 0.1591], ["Si", 0.8333, 0.5, 0.1591], ["Si", 0.0, 0.8333, 0.1591], ["Si", 0.0, 0.3333, 0.1591], ["C", 1.0, 0.5, 0.1723], ["C", 0.1667, 0.8333, 0.1723], ["C", 0.0, 0.0, 0.1723], ["C", 0.1667, 0.3333, 0.1723], ["C", 0.3333, 0.6667, 0.1723], ["C", 0.3333, 0.1667, 0.1723], ["C", 0.5, 0.5, 0.1723], ["C", 0.6667, 0.8333, 0.1723], ["C", 0.5, 1.0, 0.1723], ["C", 0.6667, 0.3333, 0.1723], ["C", 0.8333, 0.6667, 0.1723], ["C", 0.8333, 0.1667, 0.1723], ["Si", 1.0, 0.5, 0.2122], ["Si", 0.1667, 0.8333, 0.2122], ["Si", 0.0, 0.0, 0.2122], ["Si", 0.1667, 0.3333, 0.2122], ["Si", 0.3333, 0.6667, 0.2122], ["Si", 0.3333, 0.1667, 0.2122], ["Si", 0.5, 0.5, 0.2122], ["Si", 0.6667, 0.8333, 0.2122], ["Si", 0.5, 1.0, 0.2122], ["Si", 0.6667, 0.3333, 0.2122], ["Si", 0.8333, 0.6667, 0.2122], ["Si", 0.8333, 0.1667, 0.2122], ["C", 0.1667, 0.6667, 0.2254], ["C", 0.3333, 0.0, 0.2254], ["C", 0.1667, 0.1667, 0.2254], ["C", 0.3333, 0.5, 0.2254], ["C", 0.5, 0.8333, 0.2254], ["C", 0.5, 0.3333, 0.2254], ["C", 0.6667, 0.6667, 0.2254], ["C", 0.8333, 0.0, 0.2254], ["C", 0.6667, 0.1667, 0.2254], ["C", 0.8333, 0.5, 0.2254], ["C", 0.0, 0.8333, 0.2254], ["C", 0.0, 0.3333, 0.2254], ["H", 0.1667, 0.6667, 0.248], ["H", 0.3333, 0.0, 0.248], ["H", 0.1667, 0.1667, 0.248], ["H", 0.3333, 0.5, 0.248], ["H", 0.5, 0.8333, 0.248], ["H", 0.5, 0.3333, 0.248], ["H", 0.6667, 0.6667, 0.248], ["H", 0.8333, 0.0, 0.248], ["H", 0.6667, 0.1667, 0.248], ["H", 0.8333, 0.5, 0.248], ["H", 0.0, 0.8333, 0.248], ["H", 0.0, 0.3333, 0.248], ["Ge", 0.7455, 0.345, 0.7533], ["Ge", 0.8411, 0.9978, 0.7216], ["O", 0.6705, 0.8386, 0.9656], ["Ge", 0.8342, 0.4974, 0.6249], ["O", 0.2707, 0.2578, 0.6547], ["O", 0.0722, 0.102, 0.8029], ["O", 0.9239, 0.5814, 0.6561], ["O", 0.3517, 0.8835, 0.9159], ["O", 0.5808, 0.4159, 0.6577], ["O", 0.0929, 0.9162, 0.7662], ["O", 0.4551, 0.7303, 0.6598], ["O", 0.5763, 0.5136, 0.7947], ["O", 0.8069, 0.5256, 0.824], ["O", 0.8405, 0.0002, 0.7593], ["O", 0.2735, 0.8008, 0.7677], ["O", 0.6504, 0.9815, 0.6561], ["Ge", 0.7003, 0.9561, 0.8914], ["O", 0.656, 0.8326, 0.6109], ["O", 0.7803, 0.6023, 0.7017], ["O", 0.5174, 0.5957, 0.6991], ["Ge", 0.1108, 0.1774, 0.6339], ["O", 0.3608, 0.7389, 0.717], ["O", 0.2837, 0.4038, 0.8037], ["O", 0.6438, 0.0129, 0.9223], ["Ge", 0.0042, 0.8206, 0.951], ["O", 0.6206, 0.2137, 0.8342], ["O", 0.1606, 0.8399, 0.9671], ["O", 0.6449, 0.4048, 0.8806], ["O", 0.937, 0.9104, 0.7141], ["O", 0.0771, 0.8674, 0.8289], ["Ge", 0.7527, 0.1623, 0.835], ["O", 0.5574, 0.967, 0.7609], ["Ge", 0.2493, 0.233, 0.7919], ["O", 0.0884, 0.478, 0.7029], ["O", 0.7516, 0.7914, 0.6663], ["Ge", 0.5947, 0.7718, 0.6829], ["O", 0.6475, 0.3344, 0.9655], ["O", 0.0409, 0.8602, 0.6667], ["O", 0.9804, 0.9708, 0.9635], ["O", 0.9215, 0.3252, 0.8318], ["O", 0.7893, 0.3527, 0.7185], ["Ge", 0.5125, 0.8398, 0.6289], ["O", 0.3702, 0.1777, 0.8653], ["O", 0.3316, 0.0366, 0.7291], ["O", 0.8366, 0.9569, 0.9134], ["O", 0.1644, 0.3651, 0.9633], ["Ge", 0.419, 0.7921, 0.7518], ["O", 0.845, 0.1528, 0.9651], ["Ge", 0.4872, 0.3165, 0.9477], ["O", 0.0988, 0.7432, 0.7197], ["Ge", 0.1982, 0.876, 0.7446], ["O", 0.4939, 0.3289, 0.7103], ["O", 0.8298, 0.6489, 0.6107], ["O", 0.9846, 0.4942, 0.61], ["O", 0.7319, 0.6906, 0.8591], ["Ge", 0.1783, 0.7497, 0.9074], ["O", 0.5591, 0.7892, 0.8807], ["O", 0.8363, 0.1745, 0.6112], ["Ge", 0.8112, 0.1303, 0.6465], ["Ge", 0.4441, 0.567, 0.7969], ["Ge", 0.5957, 0.4908, 0.6915], ["O", 0.0076, 0.5083, 0.9665], ["O", 0.8476, 0.6759, 0.9652], ["Ge", 0.7317, 0.0582, 0.7747], ["O", 0.365, 0.1837, 0.6116], ["O", 0.1571, 0.324, 0.611], ["O", 0.195, 0.7544, 0.8714], ["O", 0.0378, 0.7886, 0.9163], ["O", 0.1561, 0.5788, 0.9169], ["O", 0.5627, 0.2634, 0.7616], ["O", 0.8045, 0.2474, 0.774], ["O", 0.3538, 0.6932, 0.611], ["O", 0.7313, 0.0295, 0.8115], ["Ge", 0.5486, 0.6546, 0.858], ["O", 0.3399, 0.1708, 0.966], ["Ge", 0.0849, 0.749, 0.6467], ["O", 0.4325, 0.4722, 0.8649], ["O", 0.1251, 0.6329, 0.8203], ["Ge", 0.4164, 0.2195, 0.7387], ["Ge", 0.4578, 0.3418, 0.8841], ["O", 0.498, 0.4743, 0.9658], ["Ge", 0.7621, 0.5942, 0.7917], ["O", 0.7677, 0.098, 0.8681], ["Ge", 0.1652, 0.5236, 0.9512], ["Ge", 0.9641, 0.5021, 0.8352], ["Ge", 0.0193, 0.9182, 0.798], ["Ge", 0.1886, 0.6669, 0.7002], ["O", 0.1552, 0.821, 0.614], ["O", 0.9719, 0.1358, 0.658], ["O", 0.8306, 0.5258, 0.7672], ["Ge", 0.431, 0.3372, 0.6341], ["O", 0.2886, 0.2513, 0.7562], ["O", 0.4471, 0.6581, 0.7669], ["O", 0.3228, 0.6659, 0.9663], ["O", 0.4982, 0.9945, 0.9674], ["O", 0.3751, 0.9445, 0.8317], ["O", 0.0325, 0.0205, 0.6124], ["Ge", 0.8812, 0.7794, 0.6865], ["Ge", 0.9145, 0.3273, 0.6983], ["O", 0.8359, 0.7798, 0.7964], ["O", 0.5069, 0.1915, 0.9217], ["Ge", 0.1973, 0.8067, 0.8371], ["O", 0.4166, 0.3662, 0.9178], ["O", 0.9288, 0.5488, 0.8692], ["Ge", 0.4308, 0.1299, 0.8347], ["O", 0.4854, 0.4856, 0.6117], ["O", 0.5002, 0.9845, 0.6121], ["O", 0.9208, 0.1828, 0.7147], ["O", 0.3658, 0.1771, 0.8059], ["O", 0.2172, 0.7361, 0.6664], ["Ge", 0.7833, 0.9922, 0.9465], ["O", 0.657, 0.8918, 0.7126], ["Ge", 0.7687, 0.55, 0.8616], ["O", 0.8351, 0.2872, 0.6651], ["O", 0.6785, 0.3454, 0.6117], ["O", 0.4912, 0.6859, 0.8258], ["Ge", 0.4873, 0.0307, 0.9328]]}, "definitions": "The barrier for holes is the channel's valence edge less the insulator's, and that for electrons is the insulator's conduction edge less the channel's. By our own rule, the glass's valence edge passes over one filled level for every 20 anions, which in oxides usually puts it 0.2 to 0.7 eV under the highest, and with nitrogen can put it further. Its conduction edge passes over up to as many empty levels that are spread over fewer than ten atoms.", "run_times": ["r²SCAN and HSE06 on the channel's crystal (8 atoms): 8 s on 16 vCPUs (Intel Xeon).", "melt, quench and vibrations of the glass with PET-MAD, 6 runs (114 atoms): 2,234 to 2,953 s each on 4 vCPUs (AMD EPYC).", "r²SCAN relaxation of the glass in the DFT code, 6 runs (114 atoms): 148 to 634 s each on 16 vCPUs (AMD EPYC, Intel Xeon).", "levels of the glass in the DFT code, once with HSE06 and twice with dielectric-dependent PBE0, 6 runs (114 atoms): 408 to 4,064 s each on 16 vCPUs (AMD EPYC, Intel Xeon).", "melt and quench of the insulator on the channel with PET-MAD, 10 runs (285 atoms): 1,454 to 3,726 s each on 16 vCPUs (AMD EPYC).", "r²SCAN relaxation of the stack in the DFT code, 10 runs (381 atoms): 184 to 346 s each on 16 vCPUs (AMD EPYC)."]}